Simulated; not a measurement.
{"reaction": "[Pt(C₃H₃O₄)(H₂O)₃]⁺ ⇌ [Pt(C₃H₂O₄)(H₂O)₂] + H₂O + H⁺", "what": "Loss of a proton from Pt(II) with 1 × malonate, at a net charge of +1", "ligand": {"name": "malonate", "as_a_neutral_molecule": "C₃H₄O₄", "SMILES_without_its_movable_protons,_and_with_its_donors_numbered": "[O-:1]C(=[O:2])CC([O-:3])=[O:4]"}, "about": "An equilibrium in water at 25 °C and infinite dilution, of the sort that decides what wet etches, cleans and polishes dissolve and keep in solution. A complex here has one central atom, and is given in its lowest form found, with whatever number of bound waters that has. Ions and ligands are crossed to fill series, so many of these species would really precipitate, polymerise or react further, or form too slowly to be seen, and none of that is considered.", "series": ["Loss of a proton from M(II) with 1 × malonate, at a net charge of +1", "Loss of a proton from Pt(II) with 1 × L, at a net charge of +1", "Loss of a proton from Pt(II) with n × malonate, at a net charge of +3 − 2n", "Loss of a proton from Pt(II) with 1 × malonate, at a net charge of q"], "method": {"solvent": "There are two models of the water, both inside a continuum. The fuller one gives each solute 12 explicit outer waters, beyond any that are bound to its centre. The other has no outer waters. The continuum has no hydrogen bonds, and hydrates small or highly charged ions too weakly, so without outer waters a reaction that neutralises charge is often too favourable by many powers of ten.", "structures": "The learned potential OrbMol-v2, with a cheap continuum and corrections from DFT, searched the number of bound waters, the donors, the protons' places, the shape and the conformation. The lowest forms were then relaxed in B3LYP-D4 by PySCF, in C-PCM water with SMD's radii, with def2-SVP on H to F, def2-TZVP on heavier atoms (less the main groups' f functions), and diffuse functions on N, chalcogens and halogens. They were ranked by their free energy in ωB97M-V, the main method, less 8 kJ/mol for each bound water, which is our estimate of its gain from outer waters. The lowest was given outer waters, as were any close second and any likely form with one or two more bound waters, which may last only among outer ones. The lowest of those was then taken, by that method and the potential's vibrations, or by DFT's own where those were in doubt. It's used in every method. The model with no outer waters uses the form from which that cluster was begun, which needn't be its own lowest. Except under its clusters, a species is described below as it is with no outer waters.", "outer_waters": "The learned potential searched about 250 arrangements of the outer waters on that form, and B3LYP-D4 relaxed the whole of the likeliest cluster in which the solute keeps its protons and ligands. Its vibrations are from one-sided differences of DFT's forces, less the potential's estimate of their anharmonic error. A solute X has the chemical potential of X(H₂O)₁₂, less that of (H₂O)₁₂ at a twelfth of the liquid's concentration. One minimum so stands for the liquid's many arrangements. Bound waters may come off as it relaxes, which leaves more than 12 outer ones, and those further ones are subtracted at water's own chemical potential. The solute's conformation isn't searched again among the waters, so it may keep an inner hydrogen bond that they would really open. A free ligand, or an ion with only water's ligands, usually has the mean of two or three independent searches. Any CCSD(T) value with outer waters is ωB97M-V's, plus what CCSD(T) changes in the reaction without them, in which each proton is for this counted as H₃O⁺ less H₂O. There is none if a species has another form among the waters.", "free_energies": "All methods share the terms for nuclear motion: a rigid rotor with B3LYP-D4's unscaled harmonic vibrations, from differences of its forces, with Grimme's free-rotor entropy for modes under about 100 cm⁻¹. Small imaginary wavenumbers, which waters' nearly free turns often give, count as real. The terms include the spin's multiplicity and the symmetry number, which for a complex and its clusters is that of its donors on the nearest ideal polyhedron, halved if it's chiral and its ligand isn't. A linear complex has the whole molecule's, if that is larger. Other forms, conformers and orbital degeneracy aren't counted. Solutes are at 1 mol/L, and water is the pure liquid.", "energies": "Final energies are single points by PySCF, in the def2-TZVPD basis with density fitting, in SMD's continuum of water at 25 °C, with SMD18's radii for Br and I and at least 2 Å for each metal. Elements past Kr have def2's scalar-relativistic core potentials, and there is no other relativity, no spin–orbit coupling and no counterpoise correction. The second continuum is C-PCM, with 1.2 times the van der Waals radii (1.32 Å for H, and at least 2.4 Å for metals) and no surface tensions. The values in a vacuum are on the same structures. There most ions with two or more negative charges don't bind their last electrons, which only the basis holds in. CCSD(T) is a composite estimate of its basis limit in a vacuum, with ωB97M-V's solvation energy added: Hartree–Fock in quadruple zeta, MP2's correlation extrapolated from triple and quadruple zeta (both by PySCF), and Psi4's DLPNO-CCSD(T) less its local MP2 in triple zeta, with its normal cut-offs, but for a tight one on pairs and looser ones on triples. The bases are jun-cc-pV(n+d)Z for H, B to F and Al to Cl, cc-pwCVnZ for the d block, and aug-cc-pwCVnZ less its highest diffuse shell for the heavier p block, with core potentials from Cu on. The d block's outer cores and the heavier p block's d shells are correlated, and other cores are frozen. On 14 small reactions of ours, the local approximation was 0.014 eV (0.6% of their mean size) from canonical CCSD(T) on average, and at most 0.04 eV (3%), and bound every complex a little too weakly.", "water": "With outer waters, a water molecule's chemical potential is the step from (H₂O)₁₂ to (H₂O)₁₃, by the means of about 16 searches of each. Without them, it's that of one molecule in the continuum, at 55.34 mol/L.", "protons": "With outer waters, the proton's chemical potential is calculated, as the step from (H₂O)₁₂ to H⁺(H₂O)₁₂. Without them it isn't calculated: its hydration free energy is −1112.5 kJ/mol, which Tissandier and colleagues derived from measurements (as given by Kelly, Cramer and Truhlar, J. Phys. Chem. B 111, 408).", "properties": "Charges, spins and Wiberg's bond orders are of ωB97M-V's orbitals in SMD, in intrinsic atomic orbitals that are built on the free atoms' Hartree–Fock orbitals. The frontier levels are that calculation's too, where the lowest empty one is often a diffuse state, and the dipole is about the centre of mass.", "tests": "Of 464 species that were searched again with twice the starts, 13 came out over 14 kJ/mol lower with outer waters, which is 2.5 powers of ten in a constant, and 13 as much higher. The largest fall was 25 kJ/mol. Of 925 searches of outer waters on ions that had several, 1 ended over 25 kJ/mol above their middle one, or the lower of two. Such a stray is left out, but wouldn't be noticed in a complex with a ligand, which nearly always has only one. In 189 reactions with no outer waters, ωB97M-V/def2-QZVPPD was 2.9 kJ/mol from the main method on average (4.2% of their free energies' mean size). In 189 reactions with no outer waters, ωB97M-V by Psi4 was 0.9 kJ/mol from the main method on average (1.3% of their free energies' mean size).", "runs": "The runs below include those on rival forms, whose warnings needn't apply to the forms that are used."}, "doubts": ["Some of these results are doubtful; see the notes after them."], "results": [{"model": "with 12 outer waters", "equation": "[Pt(C₃H₃O₄)(H₂O)₃]⁺ ⇌ [Pt(C₃H₂O₄)(H₂O)₂] + H₂O + H⁺", "known_error": "Against 183 pKa values of complexes and oxoacids that were measured, or follow from measured constants, ωB97M-V's values with 12 outer waters were 1.6 powers of ten off on average (26% of their mean size), with a mean error of −0.3. The other methods' average misses were: PBE0-D3(BJ) 2.2, r²SCAN-D4 2.6, CCSD(T) 2.1 (on 81). Between like-charged cases that differ only in the ion or the ligand, the 1548 changes were off by 55% of their measured mean size, and 90% of the 1221 of a power of ten or more had the right sign. Within one oxidation state, the 563 changes were off by 80% of their measured mean size, and 85% of the 362 of a power of ten or more had the right sign. The check of ωB97M-V, whose marks were 2 powers of ten, 50% and 85%, was missed. For the 50 with this case's charges, the mean error was −0.1, with a standard deviation of 2.5. Too few have this ion or this ligand to give an error for those.", "scatter": "Independent searches of one solute's outer waters scatter by about 6 kJ/mol, which here is a standard deviation of about 1.4 in the value.", "pKa": {"ωB97M-V": -1.6, "PBE0-D3(BJ)": -2.2, "r²SCAN-D4": -2.9, "CCSD(T)": -2.5}, "agreement": "The 4 methods agree in sign, and span 1.3, or 81% of ωB97M-V's value. They share the structures and the model of the water, whose errors aren't in that spread."}, {"model": "with no outer waters", "equation": "[Pt(C₃H₃O₄)(H₂O)₃]⁺ ⇌ [Pt(C₃H₂O₄)(H₂O)₂] + H₂O + H⁺", "known_error": "Against 184 pKa values of complexes and oxoacids that were measured, or follow from measured constants, ωB97M-V's values with no outer waters were 3.7 powers of ten off on average (61% of their mean size), with a mean error of −1.6. The other methods' average misses were: PBE0-D3(BJ) 3.7, r²SCAN-D4 3.6, LC-ωPBE-D3(BJ) 3.8, CCSD(T) 4.3 (on 98). Between like-charged cases that differ only in the ion or the ligand, the 1583 changes were off by 91% of their measured mean size, and 87% of the 1256 of a power of ten or more had the right sign. Within one oxidation state, the 564 changes were off by 118% of their measured mean size, and 85% of the 363 of a power of ten or more had the right sign. The check of ωB97M-V, whose marks were 2 powers of ten, 50% and 85%, was missed. For the 50 with this case's charges, the mean error was −2.6, with a standard deviation of 3.1. Too few have this ion or this ligand to give an error for those.", "pKa": {"ωB97M-V": -6.3, "PBE0-D3(BJ)": -4.1, "r²SCAN-D4": -5.5, "LC-ωPBE-D3(BJ)": -4.3, "CCSD(T)": -5.6}, "agreement": "The 5 methods agree in sign, and span 2.2, or 35% of ωB97M-V's value. They share the structures and the model of the water, whose errors aren't in that spread.", "in_another_continuum": {"ωB97M-V in C-PCM": -7.4}}], "free_energy's_parts_kJ_per_mol": {"ωB97M-V energy in a vacuum": 1011.8, "ωB97M-V SMD solvation": 147.0, "the protons' cited hydration": -1112.5, "B3LYP-D4 nuclear motion, with spin and symmetry": -82.4, "total with no outer waters": -36.1, "ωB97M-V change to the model with outer waters": 27.1, "total with 12 outer waters": -9.0}, "species": [{"species": "[Pt(C₃H₃O₄)(H₂O)₃]⁺", "spin": "singlet", "spins_tried": ["singlet"], "coordination_number": 4, "shape": "square planar", "opposite_each_other": ["H₂O and H₂O", "H₂O and carboxyl O of C₃H₃O₄"], "bonds_to_the_centre": [{"donor": "carboxyl O of C₃H₃O₄", "B3LYP-D4_lengths_Å": [2.004], "ωB97M-V_bond_orders": [0.45]}, {"donor": "H₂O", "B3LYP-D4_lengths_Å": [2.035, 2.056, 2.066], "ωB97M-V_bond_orders": [0.41, 0.35, 0.33]}], "ωB97M-V_charges_e": {"Pt": 0.94, "C₃H₃O₄": -0.54, "H₂O, on average": 0.2}, "the_ligands'_movable_protons_are_on": {"carboxyl O": 1}, "most_positive_proton": {"on": "O", "ωB97M-V_charge_e": 0.456, "B3LYP-D4_bond_length_Å": 0.975}, "ωB97M-V_levels_eV": {"highest filled": -9.968, "lowest empty": 0.405}, "ωB97M-V_dipole_D": 13.63, "ωB97M-V_SMD_solvation_energy_kJ_per_mol": -364.8, "CCSD_T1_diagnostic": 0.0165, "B3LYP-D4_zero_point_energy_kJ_per_mol": 377.3, "symmetry_number": 2, "searched": {"relaxations by the learned potential": 220, "constitutions ranked by DFT": 14, "forms that DFT began to relax": 9}, "other_forms": [{"form": "[Pt(C₃H₃O₄)(H₂O)₂]⁺", "spin": "singlet", "shape": "square planar", "donors": {"carboxyl O of C₃H₃O₄": 2, "H₂O": 2}, "the_ligands'_movable_protons_are_on": {"carboxyl O": 1}, "free_energy_above_it_with_no_outer_waters_kJ_per_mol": {"ωB97M-V": 2.8, "PBE0-D3(BJ)": 2.8, "r²SCAN-D4": 2.9, "LC-ωPBE-D3(BJ)": 0.1}}], "B3LYP-D4_harmonic_wavenumbers_cm⁻¹": "52i 25 36 49 59 70 138 153 174 186 223 233 264 291 429 455 461 468 489 502 565 589 624 646 652 702 800 806 814 845 912 963 986 1127 1161 1181 1272 1372 1388 1431 1560 1581 1592 1637 1751 2814 3081 3142 3686 3694 3698 3732 3754 3765", "B3LYP-D4_atoms_Å": "Pt 0.000 0.000 0.000; O -3.691 -0.606 2.969; C -4.519 -0.406 2.101; O -5.797 -0.127 2.360; C -4.242 -0.435 0.615; C -2.812 -0.840 0.324; O -1.975 0.142 0.306; O -2.519 -2.034 0.139; H -4.452 0.567 0.212; H -4.936 -1.146 0.143; O 2.039 -0.054 -0.330; O 0.032 2.033 0.301; O -0.005 -2.024 -0.206; H 2.309 0.492 -1.092; H 0.279 -2.288 -1.101; H -0.817 2.456 0.072; H -0.995 -2.253 -0.120; H 0.711 2.487 -0.231; H 2.556 0.272 0.430; H -5.943 -0.110 3.326", "its_clusters_with_outer_waters": [{"hydrogen_bonds_given_to_the_outer_waters": 6, "hydrogen_bonds_taken_from_them": 3, "ωB97M-V_charge_on_them_e": 0.52, "B3LYP-D4_bonds_to_the_centre_Å": {"carboxyl O of C₃H₃O₄": [2.014], "H₂O": [2.041, 2.045, 2.051]}, "ωB97M-V_chemical_potential_less_that_with_no_outer_waters_kJ_per_mol": -39.3}], "the_first_cluster's_B3LYP-D4_atoms_Å": "Pt 0.000 0.000 0.000; O -4.421 1.821 0.808; C -4.440 0.693 1.302; O -4.597 0.463 2.581; C -4.267 -0.560 0.476; C -2.802 -0.949 0.306; O -1.983 0.043 0.350; O -2.493 -2.135 0.111; H -4.664 -0.377 -0.534; H -4.807 -1.402 0.925; O 2.023 0.058 -0.332; O -0.119 2.037 0.053; O 0.109 -2.042 -0.010; H 2.216 0.472 -1.240; H 0.504 -2.377 -0.880; H -1.011 2.345 -0.293; H -0.853 -2.318 0.003; H 0.575 2.502 -0.528; H 2.478 0.611 0.366; H -4.677 1.313 3.148; O 0.342 -0.585 -3.609; H -0.367 -0.256 -3.033; H 0.631 -1.424 -3.177; O 1.597 3.275 -1.457; H 2.343 3.559 -0.874; H 1.966 2.556 -2.015; O -2.455 2.813 -0.935; H -3.181 2.420 -0.405; H -2.599 3.770 -0.890; O -4.815 2.545 4.112; H -4.233 2.461 4.883; H -4.433 3.278 3.567; O 3.672 -2.061 -1.234; H 4.164 -2.610 -0.604; H 3.179 -1.406 -0.695; O -3.894 4.205 2.159; H -4.034 3.398 1.614; H -2.934 4.340 2.163; O 1.224 -2.809 -2.246; H 2.174 -2.721 -2.002; H 1.078 -3.741 -2.541; O 3.164 1.486 1.607; H 2.531 1.586 2.337; H 3.936 1.046 2.001; O 3.581 3.932 0.324; H 4.473 3.954 -0.055; H 3.538 3.090 0.830; O 0.691 -5.362 -3.070; H 1.036 -6.046 -2.475; H 1.078 -5.574 -3.934; O 2.415 0.969 -2.740; H 3.265 0.544 -3.014; H 1.690 0.446 -3.168; O 4.693 -0.468 -3.252; H 4.483 -1.090 -2.517; H 5.521 -0.036 -2.991"}, {"species": "[Pt(C₃H₂O₄)(H₂O)₂]", "spin": "singlet", "spins_tried": ["singlet"], "coordination_number": 4, "shape": "square planar", "opposite_each_other": ["H₂O and carboxyl O of C₃H₂O₄", "H₂O and carboxyl O of C₃H₂O₄"], "bonds_to_the_centre": [{"donor": "carboxyl O of C₃H₂O₄", "B3LYP-D4_lengths_Å": [1.994, 1.994], "ωB97M-V_bond_orders": [0.46, 0.46]}, {"donor": "H₂O", "B3LYP-D4_lengths_Å": [2.079, 2.079], "ωB97M-V_bond_orders": [0.32, 0.31]}], "ωB97M-V_charges_e": {"Pt": 0.91, "C₃H₂O₄": -1.34, "H₂O, on average": 0.21}, "most_positive_proton": {"on": "O", "ωB97M-V_charge_e": 0.452, "B3LYP-D4_bond_length_Å": 0.975}, "ωB97M-V_levels_eV": {"highest filled": -9.637, "lowest empty": 0.557}, "ωB97M-V_dipole_D": 17.99, "ωB97M-V_SMD_solvation_energy_kJ_per_mol": -187.0, "CCSD_T1_diagnostic": 0.0184, "B3LYP-D4_zero_point_energy_kJ_per_mol": 279.2, "symmetry_number": 2, "searched": {"relaxations by the learned potential": 440, "constitutions ranked by DFT": 31, "forms that DFT began to relax": 9}, "other_forms": [{"form": "[Pt(C₃H₃O₄)(OH)(H₂O)₂]", "spin": "singlet", "shape": "square planar", "donors": {"carboxyl O of C₃H₃O₄": 1, "H₂O": 2, "OH": 1}, "the_ligands'_movable_protons_are_on": {"carboxyl O": 1}, "free_energy_above_it_with_no_outer_waters_kJ_per_mol": {"ωB97M-V": 32.4, "PBE0-D3(BJ)": 27.7, "r²SCAN-D4": 25.8, "LC-ωPBE-D3(BJ)": 35.2}}], "B3LYP-D4_harmonic_wavenumbers_cm⁻¹": "147i 15i 76 76 100 137 158 202 220 250 336 368 437 442 456 475 586 630 636 647 758 784 787 839 953 967 978 1162 1303 1313 1380 1396 1589 1597 1649 1672 3049 3168 3697 3702 3765 3768", "B3LYP-D4_atoms_Å": "Pt 0.000 0.000 0.000; O -0.334 1.375 1.406; C 0.602 2.171 1.842; O 0.355 3.025 2.695; C 2.017 1.996 1.306; C 2.161 1.939 -0.209; O 1.402 1.114 -0.877; O 2.999 2.632 -0.788; H 2.390 1.034 1.699; H 2.652 2.796 1.698; O 0.238 -1.436 -1.484; O -1.469 -1.207 0.840; H 0.850 -1.145 -2.185; H 0.611 -2.267 -1.137; H -1.565 -1.052 1.798; H -2.348 -1.035 0.457", "its_clusters_with_outer_waters": [{"hydrogen_bonds_given_to_the_outer_waters": 4, "hydrogen_bonds_taken_from_them": 6, "ωB97M-V_charge_on_them_e": 0.12, "B3LYP-D4_bonds_to_the_centre_Å": {"carboxyl O of C₃H₂O₄": [2.001, 2.004], "H₂O": [2.054, 2.058]}, "ωB97M-V_chemical_potential_less_that_with_no_outer_waters_kJ_per_mol": -28.3}], "the_first_cluster's_B3LYP-D4_atoms_Å": "Pt 0.000 0.000 0.000; O -0.122 1.521 1.295; C 0.860 2.344 1.506; O 0.785 3.200 2.396; C 2.128 2.215 0.673; C 1.957 2.005 -0.823; O 1.101 1.123 -1.241; O 2.651 2.635 -1.631; H 2.664 1.327 1.055; H 2.765 3.089 0.846; O 0.059 -1.526 -1.379; O -1.200 -1.154 1.203; H 0.898 -1.516 -1.952; H -0.050 -2.423 -0.955; H -1.297 -0.783 2.138; H -2.110 -1.176 0.767; O -1.345 -0.282 3.671; H -1.380 0.700 3.813; H -2.102 -0.638 4.161; O -3.412 -2.983 -3.560; H -2.837 -3.410 -4.214; H -3.005 -2.100 -3.399; O -2.251 -0.651 -2.666; H -1.898 0.203 -3.004; H -1.450 -1.073 -2.287; O 2.778 1.024 -3.923; H 2.095 1.299 -4.553; H 2.706 1.665 -3.177; O -3.302 -3.876 -0.922; H -2.361 -3.952 -0.659; H -3.290 -3.673 -1.887; O 2.199 -1.436 -2.849; H 2.377 -0.546 -3.252; H 2.180 -2.057 -3.593; O -4.624 0.382 1.650; H -5.507 0.654 1.361; H -4.305 -0.241 0.955; O -0.630 -3.662 0.038; H -0.769 -3.055 0.793; H -0.029 -4.355 0.354; O -0.759 1.623 -3.334; H -0.329 1.558 -4.201; H -0.037 1.477 -2.687; O -3.433 -1.249 -0.186; H -3.126 -0.859 -1.036; H -3.512 -2.219 -0.382; O -1.455 2.460 4.005; H -2.118 2.574 3.287; H -0.627 2.759 3.566; O -2.820 2.486 1.563; H -1.955 2.098 1.328; H -3.455 1.731 1.571"}], "notes_on_the_results": {"doubts": ["[Pt(C₃H₂O₄)(H₂O)₂]: It has an imaginary wavenumber of 147i cm⁻¹, which was counted as real, so it may not be a minimum."]}, "run_times": ["a search by a learned potential (OrbMol-v2, with a cheap continuum), with single points and forces by B3LYP-D4 in C-PCM water in PySCF, 3 runs (22 to 23 atoms): 285 to 333 s each on 16 vCPUs (AMD EPYC).", "relaxation of the likeliest forms by B3LYP-D4 in C-PCM water, in PySCF, 5 runs (16 to 20 atoms): 196 to 787 s each on 8 vCPUs (AMD EPYC).", "a search by a learned potential (OrbMol-v2, with a cheap continuum), with single points by B3LYP-D4 in C-PCM water in PySCF (3 atoms): 18 s on 8 vCPUs (AMD EPYC).", "relaxation of the likeliest forms by B3LYP-D4 in C-PCM water, in PySCF (3 atoms): 17 s on 4 vCPUs (AMD EPYC).", "vibrations by B3LYP-D4 in C-PCM water, in PySCF (3 atoms): 5 s on 4 vCPUs (AMD EPYC).", "def2-TZVPD single points in PySCF, in four functionals in SMD water, and in ωB97M-V also in C-PCM and a vacuum, 10 runs (3 to 20 atoms): 11 to 691 s each on 4 vCPUs (AMD EPYC, Intel Xeon).", "vibrations by B3LYP-D4 in C-PCM water, in PySCF, 6 runs (16 to 20 atoms): 216 to 384 s each on 16 vCPUs (AMD EPYC, Intel Xeon).", "a search of outer waters by a learned potential (OrbMol-v2, with a cheap continuum), 2 runs (52 to 56 atoms): 1,117 to 1,210 s each on 32 vCPUs (AMD EPYC).", "relaxation with outer waters by B3LYP-D4 in C-PCM water, in PySCF, 2 runs (52 to 56 atoms): 681 to 1,689 s each on 16 vCPUs (AMD EPYC).", "vibrations with outer waters by B3LYP-D4 in C-PCM water, in PySCF, 5 runs (52 to 56 atoms): 1,561 to 2,038 s each on 32 vCPUs (AMD EPYC, Intel Xeon).", "def2-TZVPD single points in PySCF, in three functionals in SMD water, 2 runs (52 to 56 atoms): 766 to 891 s each on 32 vCPUs (AMD EPYC)."]}